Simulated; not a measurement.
{"formula": "H5BNCl", "space_group": "Cmc2_1", "property": "effective masses", "method": {"name": "r²SCAN+rVV10 without spin–orbit coupling or phonons, as the bare bands' conductivity masses, averaged over each edge's carriers at 300 K", "program": "The DFT code and BoltzTraP2 26.3.1", "known_error": "We have no test on crystals of molecules, whose masses depend strongly on the functional, and whose real carriers often hop as small polarons."}, "notes": ["A carrier's mass is the harmonic mean over directions.", "The distance to the next band is the least at one k-point, among the states within 0.1 eV of the edge.", "Coordinates of k are in the reciprocal axes of the conventional cell.", "The remaining notes are on the crystal's structure and ground state.", "In a crystal of molecules, the gap in r²SCAN+rVV10 was typically 35 to 45% narrower than by G₀W₀ in our tests."], "values": {"electron_mass_mₑ": 1.1, "electron_masses_by_direction_mₑ": {"along a": 0.78, "along c": 0.94, "along b": 2.6}, "electron_density_of_states_mass_mₑ": 2.6, "effective_density_of_conduction_states_at_300_K_per_cm3": 1.1e+20, "conduction_bottom_at": "zone-boundary point k = (0, 0, 0.5)", "distance_to_the_next_conduction_band_eV": 0.0, "hole_mass_mₑ": 2.0, "hole_masses_by_direction_mₑ": {"along c": 1.4, "along a": 1.4, "along b": 16}, "hole_density_of_states_mass_mₑ": 4.3, "effective_density_of_valence_states_at_300_K_per_cm3": 2.2e+20, "valence_top_at": "near k = (0, 0.39, 0)", "distance_to_the_next_valence_band_eV": 0.45}, "structure": {"cell": {"a": 6.577, "b": 5.841, "c": 8.111}, "sites": [["N", "4a", 0, 0.0982, 0], ["H", "4a", 0, 0.2152, 0.0938], ["H", "8b", 0.1256, 0.131, 0.9295], ["H", "8b", 0.1539, 0.1811, 0.6504], ["B", "4a", 0, 0.1505, 0.5736], ["Cl", "4a", 0, 0.357, 0.3897]], "relaxed_in": "r²SCAN+rVV10", "starting_structure": "a measured one from the Crystallography Open Database"}, "ground_state": {"method": "r²SCAN+rVV10", "program": "dft", "energy_above_hull_meV_per_atom": 25, "magnetic_order": "none"}, "notes_on_the_results": {"notes": ["Two bands meet at the conduction bottom, to within 5 meV.", "The remaining notes are on the crystal's structure and ground state.", "Its volume ends 5% smaller than in the measured structure from which it began. The calculation leaves out thermal and zero-point expansion."]}, "run_times": {"this_property": ["r²SCAN+rVV10 single point with band energies, 6 runs (16 atoms, 72 k-points): from 5 s (bands at 80 k-points) to 13 s (bands at 289 k-points) on 16 vCPUs (AMD EPYC), summing to 47 s.", "r²SCAN+rVV10 single point with band energies (16 atoms, 72 k-points, bands at 1 k-point): 6 s on 4 vCPUs (AMD EPYC).", "BoltzTraP2, band interpolation and Boltzmann transport (16 atoms, 4 bands, 672 irreducible k-points): 36 s on 4 vCPUs (AMD EPYC).", "Together these used 15 vCPU-minutes."]}}